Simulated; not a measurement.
{"formula": "NaPdZr2F11", "space_group": "C2/m", "property": "dielectric response", "method": {"name": "r²SCAN finite displacements for the vibrations and the Born charges, by forces and Berry phases, and HSE06 perturbation theory for the electronic permittivity, at 0 K, in its magnetic order and averaged over that order's domains", "program": "dft", "known_error": "In our tests of this method on magnetic insulators in which HSE06 gave a value, most of them with a U, the electronic permittivity was typically 5% from the measured one (12 crystals, whose mean errors reached 10%), and the static one typically 7% (15, many measured at room temperature, whose mean errors reached 21%), but no tested crystal had a moment on a 4d or 5d metal."}, "notes": ["Perturbation theory here doesn't take r²SCAN with spin, so the electronic permittivity is HSE06's, on the same structure.", "The indices and the reflectance, at normal incidence, hold well below the gap and above the vibrations, and the polarisability is by Clausius and Mossotti's relation. A single permittivity is a mean over directions, and the single index and the reflectance follow from the mean electronic permittivity. The principal indices are listed lowest first, and the birefringence is their spread.", "Tensors have x along a and y in the plane of a and b, and a Born tensor is that of the atom at its site's listed position, with a row for each direction of the field. An element's sites are numbered in the structure's order.", "The listed frequencies are harmonic, at Γ and transverse, with each degenerate set given once, and a negative one is imaginary. Stability away from Γ wasn't calculated.", "The remaining notes are on the crystal's structure and ground state.", "r²SCAN can choose the wrong magnetic order, or give one to a crystal that really has none."], "caution": "Some of these results are doubtful; see the notes after them.", "structure": {"cell": {"a": 9.29, "b": 6.86, "c": 7.857, "beta": 116.05}, "sites": [["Na", "2a", 0, 0, 0], ["Pd", "2c", 0, 0, 0.5], ["Zr", "4i", 0.4995, 0, 0.2308], ["F", "2d", 0, 0.5, 0.5], ["F", "4g", 0, 0.3316, 0], ["F", "4i", 0.2589, 0, 0.652], ["F", "4i", 0.265, 0, 0.1072], ["F", "8j", 0.0097, 0.2098, 0.2995]], "relaxed_in": "r²SCAN", "starting_structure": "a measured one from the Crystallography Open Database"}, "values": {"static_permittivity": null, "electronic_permittivity": 2.24, "ionic_permittivity": null, "refractive_index": 1.5, "principal_refractive_indices": [1.489, 1.496, 1.506], "birefringence": 0.017, "reflectance_below_the_gap": 0.04, "electronic_polarisability_Å3_per_formula_unit": 15.7, "static_permittivity_tensor": null, "electronic_permittivity_tensor": [[2.22, 0, -0.01], [0, 2.27, 0], [-0.01, 0, 2.23]], "born_charges_e": [{"site": "Na", "mean": 1.19, "tensor": [[1.22, 0, 0.03], [0, 1.22, 0], [0.06, 0, 1.13]]}, {"site": "Pd", "mean": 2.45, "tensor": [[2.46, 0, 0.1], [0, 2.6, 0], [0.06, 0, 2.31]]}, {"site": "Zr", "mean": 4.83, "tensor": [[4.74, 0, -0.13], [0, 4.77, 0], [-0.1, 0, 4.98]]}, {"site": "F1", "mean": -1.25, "tensor": [[-0.96, 0, 0.9], [0, -0.66, 0], [0.79, 0, -2.13]]}, {"site": "F2", "mean": -1.21, "tensor": [[-0.83, 0, 0.53], [0, -0.96, 0], [0.61, 0, -1.84]]}, {"site": "F3", "mean": -1.26, "tensor": [[-2.24, 0, -0.82], [0, -0.57, 0], [-0.78, 0, -0.97]]}, {"site": "F4", "mean": -1.12, "tensor": [[-1.74, 0, -0.51], [0, -0.65, 0], [-0.56, 0, -0.97]]}, {"site": "F5", "mean": -1.22, "tensor": [[-0.65, -0.35, 0.21], [-0.28, -2.09, 0.63], [0.19, 0.6, -0.93]]}], "infrared_active_frequencies_cm-1": [-32, 63, 87, 113, 115, 126, 141, 170, 183, 188, 208, 214, 230, 266, 266, 278, 329, 392, 393, 444, 449, 492, 545, 620], "permittivity_that_each_adds": null, "other_optical_frequencies_cm-1": [4, 76, 81, 117, 131, 157, 172, 202, 229, 246, 259, 318, 385, 468, 471, 511, 580, 609], "highest_polar_longitudinal_frequency_cm-1": 673}, "ground_state": {"method": "r²SCAN", "program": "dft", "energy_above_hull_meV_per_atom": 12, "magnetic_order": "antiferromagnetic"}, "notes_on_the_results": {"notes": ["The static permittivity is too unsure to count as a result. A vibration at Γ is imaginary, at 32i cm⁻¹, so in r²SCAN the crystal would distort, unless zero-point motion or heat holds it. The ions' response holds only at a minimum. Moving the atoms along the vibration at 32i cm⁻¹ would lower the space group to Cm. From the electrons and the real vibrations alone, the static permittivity would be 6.97 along b, and from 4.78 to 10.3 in the plane of a and c, with a mean of 7.33. That leaves out a polar vibration that came out imaginary or at zero, so a real crystal's value may be far higher for a field along that vibration's dipole.", "The lowest optical vibration's kinetic energy is 86% Na and 11% F, and the highest one's 97% F.", "The structure's symmetry forbids piezoelectricity.", "For comparison, the crystal was relaxed again and calculated wholly in PBEsol, with a U of 3.5 eV on Pd. Its volume there is the same. Its gap on the k-mesh is then 2.95 eV. That gives a mean electronic permittivity of 2.49 and no firm static one, with the lowest vibration at 19i cm⁻¹. That relaxation, and any run in PBEsol with phonons or Berry phases, count in this record's times, but not in its values.", "The remaining notes are on the crystal's structure and ground state.", "Without a U, the gap in r²SCAN of a compound with moments on an open d shell can be several times too narrow."]}, "run_times": {"this_property": ["r²SCAN finite-difference Γ-point phonons with their ground state (30 atoms, 45 k-points, spin-polarised): 32 min on 16 vCPUs (Intel Xeon).", "r²SCAN single point with Berry-phase polarisation, 46 runs (30 atoms, 60 k-points, spin-polarised): 32 to 93 s each on 16 vCPUs (Intel Xeon), summing to 46 min.", "HSE06 single point (30 atoms, 12 k-points, spin-polarised): 77 s on 16 vCPUs (Intel Xeon).", "HSE06 DFPT permittivity and Born charges with their ground state (30 atoms, 12 k-points, further k-points of its own for the field's response, spin-polarised): 8.8 min on 32 vCPUs (Intel Xeon).", "PBEsol+U single point, 2 runs (30 atoms, spin-polarised): 11 s (24 k-points) and 27 s (96 k-points) on 16 vCPUs (AMD EPYC).", "PBEsol+U relaxation (30 atoms, 24 k-points, spin-polarised, 6 steps): 21 s on 16 vCPUs (AMD EPYC).", "PBEsol+U single point with band energies, 2 runs (30 atoms, 96 k-points, spin-polarised): 38 s (bands at 66 k-points) and 45 s (bands at 117 k-points) on 16 vCPUs (AMD EPYC).", "PBEsol+U DFPT Γ-point phonons, permittivity and Born charges with their ground state (30 atoms, 45 k-points, further k-points of its own for the field's response, spin-polarised): 6.4 min on 16 vCPUs (Intel Xeon).", "Together these used 28 vCPU-hours."]}}